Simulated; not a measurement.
{"material": "amorphous La₀.₆B₀.₄O₁.₅ on GaN", "family": "amorphous insulators on GaN and silicon carbide", "design": {"channel": "GaN", "host": "La", "guest": "B", "share": 0.4, "nitrogen": 0}, "what": "one cell of amorphous La₀.₆B₀.₄O₁.₅", "formula": "La24B16O60", "method": "Quenched from the melt with the learned potential PET-MAD, which also gave the vibrations, and relaxed with its cell in r²SCAN (our DFT code). The gap with vibrations is from one snapshot, so its difference from the gap at rest is noisy. A gap is at Γ. It passes over one filled level for every 20 anions, and up to as many empty ones that are spread over fewer than ten atoms. The optical permittivity is from r²SCAN in VASP.", "check_against_measurements": {"summary": "Barriers for holes were compared with 18 photoemission values from three groups, mostly of simple oxides on GaN. A change of insulator within one group's values was 0.63 eV off, against 1.03 eV for predicting no change, but among the metal oxides alone it was hardly better than predicting no change. Barriers for electrons failed the same check (1.6 eV off, no better than no change), and oxynitrides, the interface's own dipole and the other properties are unchecked.", "properties": {"barrier for holes": {"bar": "missed, with an error in a change of 0.63 eV, where 0.5 was allowed and predicting no change gives 1.03", "least_change_taken_as_resolved": "0.65 eV"}}, "failed": {"barrier for electrons": "an error in a change of 1.63 eV, against a bar of 0.50 and 1.60 for predicting no change"}}, "known_limit": "Against 12 measured cases on GaN and SiC, ten of this method's conduction edges were within about 0.8 eV, as often high as low. MgO's was about 3 eV too low, and that of an oxide of Al and Ti 1.5 eV too high. So a change in the barrier for electrons between insulators was no better than predicting none.", "caveats": ["By our own rule, a cell is partly crystallised if its cations' strongest Bragg peak is over half a perfect crystal's. Glassy ones have 0.15 to 0.4 of it, and some lie between.", "The hybrid's gaps of these glasses can miss those of real films by about 2 eV either way. Silica's is 9.9 eV against a measured 8.9 (Afanas'ev and Stesmans, 2000), and MgO's barriers on GaN are 2.3 eV for holes and 0.1 for electrons, against a measured 1.2 and 2.8 (Supardan and colleagues, 2019)."], "quench_ps": 13.8, "partly_crystallised": false, "density_g_cm3": 5.135, "optical_permittivity_zz": 3.572, "gap_ev": {"r2scan": 4.491, "hse06": 5.631, "dielectric_dependent_pbe0": 6.645, "dielectric_dependent_pbe0_with_vibrations": 6.453}, "cations": {"B": {"anions_around": 3.062, "median_bond_angstrom": 1.378}, "La": {"anions_around": 7.5, "median_bond_angstrom": 2.519}}, "largest_force_left_ev_angstrom": 0.049, "structure_from_learned_potential": {"lattice_angstrom": [[11.333, 0.0, 0.0], [0.0, 11.333, 0.0], [0.0, 0.0, 11.333]], "sites_fractional": [["B", 0.9243, 0.8606, 0.0301], ["B", 0.6135, 0.8347, 0.9151], ["B", 0.6689, 0.4029, 0.8254], ["La", 0.2398, 0.6463, 0.5968], ["La", 0.4402, 0.0917, 0.9612], ["O", 0.8823, 0.9246, 0.4739], ["O", 0.0026, 0.2706, 0.3164], ["B", 0.5537, 0.134, 0.6797], ["O", 0.0884, 0.6128, 0.4258], ["O", 0.4074, 0.073, 0.1839], ["O", 0.0385, 0.7635, 0.6345], ["O", 0.1536, 0.7065, 0.7989], ["O", 0.0265, 0.2411, 0.9508], ["B", 0.0429, 0.7131, 0.7417], ["O", 0.2758, 0.9701, 0.9329], ["O", 0.2809, 0.0021, 0.3346], ["O", 0.2098, 0.4047, 0.3563], ["O", 0.8931, 0.05, 0.8064], ["La", 0.3826, 0.4195, 0.9434], ["O", 0.5447, 0.6935, 0.4282], ["La", 0.137, 0.9031, 0.4939], ["O", 0.5234, 0.9072, 0.8824], ["B", 0.1387, 0.2735, 0.9994], ["O", 0.3143, 0.4666, 0.7432], ["La", 0.0772, 0.624, 0.9821], ["O", 0.6603, 0.7474, 0.8489], ["La", 0.5601, 0.7938, 0.2353], ["La", 0.944, 0.7001, 0.2884], ["O", 0.9139, 0.4975, 0.9981], ["O", 0.4917, 0.9774, 0.3519], ["O", 0.306, 0.8642, 0.6589], ["O", 0.7368, 0.3029, 0.8439], ["O", 0.0804, 0.1027, 0.4507], ["La", 0.3455, 0.8016, 0.8491], ["O", 0.351, 0.4929, 0.4805], ["La", 0.4731, 0.8785, 0.548], ["La", 0.9345, 0.4126, 0.7901], ["La", 0.1978, 0.2063, 0.2827], ["O", 0.0334, 0.8884, 0.9857], ["O", 0.3833, 0.799, 0.0842], ["La", 0.6215, 0.1551, 0.2352], ["O", 0.0463, 0.8802, 0.3013], ["O", 0.4265, 0.6183, 0.176], ["O", 0.8172, 0.1798, 0.1646], ["O", 0.7219, 0.8503, 0.5844], ["B", 0.1933, 0.4554, 0.7579], ["B", 0.38, 0.6774, 0.0823], ["La", 0.738, 0.6179, 0.0093], ["O", 0.1438, 0.3411, 0.0998], ["O", 0.6543, 0.8374, 0.0354], ["La", 0.9246, 0.0586, 0.2956], ["O", 0.0889, 0.0814, 0.1663], ["O", 0.5163, 0.2812, 0.0687], ["B", 0.7116, 0.9461, 0.0879], ["O", 0.2925, 0.7646, 0.436], ["O", 0.5494, 0.4032, 0.8084], ["O", 0.9028, 0.7471, 0.0658], ["O", 0.7049, 0.6549, 0.2143], ["O", 0.8813, 0.4926, 0.3126], ["La", 0.8115, 0.1475, 0.9578], ["La", 0.1012, 0.0577, 0.8541], ["La", 0.8022, 0.0483, 0.6284], ["O", 0.1002, 0.0586, 0.6493], ["O", 0.7268, 0.1412, 0.4393], ["O", 0.1321, 0.6874, 0.1668], ["O", 0.602, 0.3097, 0.424], ["B", 0.806, 0.832, 0.4975], ["La", 0.4699, 0.3753, 0.617], ["La", 0.2579, 0.608, 0.306], ["La", 0.6831, 0.5096, 0.3522], ["O", 0.8152, 0.7201, 0.4536], ["O", 0.5699, 0.4805, 0.0309], ["O", 0.6722, 0.3724, 0.1804], ["O", 0.8665, 0.4802, 0.6104], ["O", 0.9502, 0.6549, 0.7967], ["O", 0.6256, 0.2198, 0.6113], ["O", 0.4698, 0.1759, 0.7513], ["O", 0.7332, 0.5069, 0.82], ["O", 0.148, 0.4502, 0.8691], ["B", 0.3926, 0.0163, 0.2922], ["B", 0.0538, 0.1358, 0.5667], ["B", 0.2981, 0.3895, 0.4388], ["La", 0.7699, 0.6509, 0.6679], ["O", 0.6049, 0.5389, 0.556], ["O", 0.3281, 0.6209, 0.9861], ["O", 0.7081, 0.9459, 0.2142], ["O", 0.5865, 0.0226, 0.6591], ["O", 0.2408, 0.226, 0.9486], ["O", 0.6468, 0.0505, 0.0409], ["B", 0.5879, 0.3797, 0.0931], ["B", 0.5325, 0.6348, 0.5343], ["O", 0.1203, 0.4618, 0.662], ["B", 0.654, 0.2232, 0.4868], ["La", 0.0057, 0.4188, 0.4714], ["La", 0.9251, 0.3573, 0.1574], ["La", 0.1853, 0.9074, 0.1484], ["O", 0.9759, 0.2231, 0.5955], ["O", 0.3322, 0.2816, 0.4746], ["O", 0.4629, 0.6786, 0.6228], ["O", 0.839, 0.9487, 0.0449]]}, "structure_after_r2scan": {"lattice_angstrom": [[10.631, -0.406, -0.212], [-0.406, 11.62, 0.235], [-0.212, 0.235, 11.716]], "sites_fractional": [["B", 0.9327, 0.872, 0.0269], ["B", 0.5865, 0.8469, 0.9319], ["B", 0.6367, 0.3866, 0.849], ["La", 0.2247, 0.6442, 0.6002], ["La", 0.4648, 0.1335, 0.9234], ["O", 0.8938, 0.9308, 0.4716], ["O", 0.0821, 0.3407, 0.3259], ["B", 0.5386, 0.1383, 0.6458], ["O", 0.0844, 0.5989, 0.4368], ["O", 0.3971, 0.066, 0.2235], ["O", 0.0052, 0.7441, 0.6251], ["O", 0.1342, 0.7209, 0.7936], ["O", 0.0384, 0.2439, 0.9524], ["B", 0.0169, 0.7125, 0.7374], ["O", 0.2893, 0.9942, 0.9295], ["O", 0.3277, 0.0099, 0.4104], ["O", 0.3634, 0.4196, 0.323], ["O", 0.8953, 0.0748, 0.8059], ["La", 0.3622, 0.4471, 0.9814], ["O", 0.5117, 0.6503, 0.3901], ["La", 0.1433, 0.9023, 0.4894], ["O", 0.5375, 0.941, 0.8813], ["B", 0.1613, 0.2737, 0.9918], ["O", 0.3137, 0.495, 0.7675], ["La", 0.0653, 0.6459, 0.9853], ["O", 0.561, 0.7402, 0.8884], ["La", 0.582, 0.7828, 0.242], ["La", 0.9322, 0.6782, 0.2902], ["O", 0.8951, 0.503, 0.9993], ["O", 0.5229, 0.9515, 0.3472], ["O", 0.3089, 0.8484, 0.6513], ["O", 0.7185, 0.3006, 0.8725], ["O", 0.0931, 0.1069, 0.4377], ["La", 0.3426, 0.8254, 0.8411], ["O", 0.3213, 0.4989, 0.5003], ["La", 0.4815, 0.8653, 0.5362], ["La", 0.9132, 0.4286, 0.8095], ["La", 0.2444, 0.2215, 0.3016], ["O", 0.0489, 0.9031, 0.9839], ["O", 0.3624, 0.7848, 0.1494], ["La", 0.6364, 0.1428, 0.2339], ["O", 0.0651, 0.8657, 0.2827], ["O", 0.4188, 0.5937, 0.1434], ["O", 0.8586, 0.1827, 0.1736], ["O", 0.728, 0.8504, 0.5854], ["B", 0.1858, 0.4734, 0.7798], ["B", 0.3627, 0.6837, 0.0908], ["La", 0.7199, 0.6251, 0.9976], ["O", 0.1913, 0.3366, 0.0863], ["O", 0.6514, 0.8467, 0.0397], ["La", 0.9413, 0.0352, 0.2827], ["O", 0.1217, 0.0954, 0.1862], ["O", 0.5095, 0.2652, 0.0802], ["B", 0.7196, 0.9515, 0.088], ["O", 0.2903, 0.7613, 0.4416], ["O", 0.5088, 0.3572, 0.8499], ["O", 0.9001, 0.7594, 0.0576], ["O", 0.7125, 0.6411, 0.2008], ["O", 0.8541, 0.4746, 0.3332], ["La", 0.8322, 0.1569, 0.9709], ["La", 0.1103, 0.0783, 0.8337], ["La", 0.8106, 0.0503, 0.6225], ["O", 0.0982, 0.0479, 0.6336], ["O", 0.7305, 0.1452, 0.445], ["O", 0.0856, 0.5953, 0.1798], ["O", 0.5825, 0.2766, 0.3805], ["B", 0.8054, 0.8407, 0.4933], ["La", 0.4478, 0.3801, 0.6508], ["La", 0.263, 0.6086, 0.3122], ["La", 0.6299, 0.4759, 0.3116], ["O", 0.7881, 0.7422, 0.433], ["O", 0.5806, 0.4629, 0.0453], ["O", 0.6991, 0.3448, 0.1678], ["O", 0.85, 0.473, 0.6246], ["O", 0.916, 0.6572, 0.7978], ["O", 0.6015, 0.2315, 0.5808], ["O", 0.451, 0.1702, 0.7168], ["O", 0.6842, 0.4954, 0.8128], ["O", 0.1367, 0.4751, 0.8863], ["B", 0.4133, 0.0077, 0.328], ["B", 0.0635, 0.1287, 0.5485], ["B", 0.3371, 0.4036, 0.436], ["La", 0.7533, 0.633, 0.6371], ["O", 0.5877, 0.5056, 0.5194], ["O", 0.3002, 0.6693, 0.9866], ["O", 0.7316, 0.9415, 0.211], ["O", 0.5784, 0.0323, 0.635], ["O", 0.2572, 0.241, 0.9242], ["O", 0.6554, 0.055, 0.0509], ["B", 0.5989, 0.3561, 0.0928], ["B", 0.5228, 0.6052, 0.5006], ["O", 0.1062, 0.4595, 0.6858], ["B", 0.6408, 0.218, 0.4668], ["La", 0.9916, 0.4114, 0.4887], ["La", 0.9518, 0.3823, 0.1761], ["La", 0.2126, 0.9419, 0.1381], ["O", 0.985, 0.2102, 0.5753], ["O", 0.3274, 0.2983, 0.4918], ["O", 0.4998, 0.6644, 0.5956], ["O", 0.8525, 0.9591, 0.0432]]}, "run_times": ["r²SCAN and HSE06 on the channel's crystal in our DFT code (4 atoms): 11 s on 16 vCPUs (Intel Xeon).", "melt, quench and vibrations of the glass with PET-MAD, 6 runs (100 atoms): 2,052 to 2,520 s each on 4 vCPUs (AMD EPYC).", "r²SCAN relaxation of the glass in our DFT code, 6 runs (100 atoms): 241 to 827 s each on 16 vCPUs (AMD EPYC).", "levels of the glass in our DFT code, once with HSE06 and twice with dielectric-dependent PBE0, 6 runs (100 atoms): 228 to 467 s each on 16 vCPUs (AMD EPYC).", "melt and quench of the insulator on the channel with PET-MAD, 10 runs (282 atoms): 700 to 1,609 s each on 16 vCPUs (AMD EPYC, Intel Xeon).", "r²SCAN relaxation of the stack in our DFT code, 10 runs (372 atoms): 352 to 2,096 s each on 16 vCPUs (AMD EPYC, Intel Xeon)."]}